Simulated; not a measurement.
{"formula": "Sc4AuIn3", "space_group": "P4/mmm", "property": "Bader charges", "method": {"name": "r²SCAN, with Bader's analysis of the density", "program": "our DFT code", "known_error": "In our tests on over 100 crystals, our DFT code's and VASP's mean charges of an element differed by 0.01 e in the median, and by about 0.3 e at most, in perchlorates, where our DFT code's match a calculation with all the electrons."}, "notes": ["Sites are numbered by element in the order of the structure's list, and are given only where an element's atoms differ by 0.05 e or more.", "A Bader charge is not an oxidation state: in a salt it's usually smaller, and in an alloy it also counts how the atoms share the space.", "Our own script averages the atoms' charges, and gives any maximum of the density on a bond between two like atoms of a non-metal or metalloid to those atoms.", "Electrons between the atoms, as in an electride, count as an atom's unless the density has a maximum there.", "The values leave out spin–orbit coupling."], "caution": "The crystal's structure or ground state is in some doubt; see the notes after the results.", "values": {"mean_charges_e": {"Sc": 1.37, "Au": -1.69, "In": -1.27}, "charges_of_unlike_sites_e": {"Sc1": 1.47, "Sc2": 1.28}, "mean_basin_volumes_Å3": {"Sc": 13.1, "Au": 27.8, "In": 31.1}}, "structure": {"cell": {"a": 3.279, "c": 16.118}, "sites": [["Sc", "2g", 0, 0, 0.1091], ["Sc", "2g", 0, 0, 0.3694], ["Au", "1c", 0.5, 0.5, 0], ["In", "1d", 0.5, 0.5, 0.5], ["In", "2h", 0.5, 0.5, 0.2391]], "relaxed_in": "r²SCAN", "starting_structure": "a calculated one from the Alexandria database"}, "ground_state": {"method": "r²SCAN", "program": "our DFT code", "energy_above_hull_meV_per_atom": 27, "magnetic_order": "antiferromagnetic", "kind_of_order_is_decided_in_this_method": false}, "notes_on_the_results": {"notes": ["The remaining notes are on the crystal's structure and ground state.", "The magnetic order is undecided, since the lowest states are too close to rank with confidence. DFT often gives a metal weak moments that the real one lacks, so this one's may not be real."]}, "run_times": {"this_property": ["Our DFT code, r²SCAN single point with Bader charges (8 atoms, 484 k-points, spin-polarised): 95 s on 4 vCPUs (AMD EPYC)."]}}